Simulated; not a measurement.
{"formula": "Fe3Ga", "space_group": "Pm-3n", "property": "optical response and colour of a metal", "method": {"name": "r²SCAN", "program": "dft", "known_error": "In our tests on 21 metals, its reflectance near 633 nm missed the measured one by 4 percentage points in the median, but by 19 to 28 in copper, TiN and AuAl₂, and in an earlier test by 38 in VN."}, "notes": ["The spectrum is that of independent particles, without local fields or spin–orbit coupling. The free electrons' damping isn't calculated, but taken as 0.1 eV. The transitions between bands are smeared by 0.1 eV, and their lifetimes, which would smooth peaks and dips, are left out.", "A reflectance is a flat surface's at normal incidence, and the colour is that of its mirror reflection in daylight. They and ε are means over polarisations. The film is free-standing and has that mean ε, and the sunlight is AM1.5G. The sphere is far smaller than the wavelength, and a value for a range is a mean over photon energy.", "These are the figures of the magnetic order that is given, and can change much with that order. The plasma energy and colour can be far off if the moments are false.", "The lowest plasmon is taken as the first energy at which ε₁ rises through zero with an ε₂ under 2, or under 5 if that zero is sharp. The strongest peak of energy loss can lie far higher. Over 8 eV ε₁ often grazes zero, so the plasmon can be many eV wide, and another zero could have counted. Its energy hasn't been tested against measurement.", "The remaining notes are on the crystal's structure and ground state.", "r²SCAN puts the magnetic metals Cr, Fe and Co too low in energy beside many of their compounds, so one that has been made can seem unstable, most of all where that element is among its competing phases.", "r²SCAN can give a metal moments that are too large, or that the real one lacks, and can choose the wrong order."], "values": {"unscreened_plasma_energy_of_free_electrons_eV": 6.19, "lowest_plasmon_eV": 19.04, "interband_onset_eV": null, "reflectance_percent": {"450 nm": 52, "550 nm": 60, "633 nm": 63, "650 nm": 63}, "permittivity_at_633_nm": {"ε1": -7.9, "ε2": 21}, "interband_ε2": {"0.5 eV": 44, "0.75 eV": 30, "1 eV": 23, "1.25 eV": 20, "1.5 eV": 22, "2 eV": 20, "3 eV": 12, "5 eV": 7.2}, "plasmonic_quality_−ε1/ε2_at_633_nm": 0.37, "colour_CIELAB": {"L*": 82, "a*": -2, "b*": 6, "C*": 7}, "sunlight_absorbed_by_an_opaque_piece_percent": 35, "daylight_through_a_10_nm_film_percent": 23, "absorption_of_a_small_sphere_in_water_um2_per_um3": {"400 to 700 nm": 17, "700 to 1350 nm": 5.3}, "mean_interband_ε2_from_800_to_2500_nm": 26}, "structure": {"cell": {"a": 4.62}, "sites": [["Fe", "6c", 0.25, 0, 0.5], ["Ga", "2a", 0, 0, 0]], "relaxed_in": "r²SCAN", "starting_structure": "a calculated one from the Alexandria database"}, "ground_state": {"method": "r²SCAN", "program": "dft", "energy_above_hull_meV_per_atom": 72, "magnetic_order": "ferromagnetic"}, "notes_on_the_results": {"notes": ["The mean ε₁ first rises through zero at 6.02 eV, but with an ε₂ of 5.1 that is too damped to count as a plasmon. The lowest zero that is sharp, or has little loss, is the plasmon at 19.04 eV.", "Up to 8 eV, the mean ε₂ of the transitions between bands has a local peak of 6.9 at 6.5 eV. It is already over 1 at 0.3 eV, the lowest energy that is looked at, so no onset is given. A clear window, in which it stays under 1 just above the plasmon, is looked for only where the plasmon lies under 5 eV.", "The absorption of a small sphere of it in water has no strong, clear peak between 0.5 and 5 eV, but rises to 70 μm² per μm³ by 5 eV. The sphere's plasmon needs ε₁ near −3.5 and a small ε₂.", "The remaining notes are on the crystal's structure and ground state.", "The crystal lies 72 meV per atom above another structure of this formula, a measured one (COD 1525358) in space group Pm-3m."]}, "run_times": {"this_property": ["r²SCAN single point with independent-particle optics (8 atoms, 864 k-points, 134 bands, k·p interpolation between the k-points, spin-polarised): 67 s on 4 vCPUs (AMD EPYC)."]}}